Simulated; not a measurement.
{"formula": "CsCuO", "space_group": "Cmcm", "property": "electric field gradients and quadrupole couplings", "method": {"name": "r²SCAN+rVV10", "program": "dft", "known_error": "In our tests on 74 crystals, 83 quadrupole couplings of various elements lay typically 10% from the measured ones, and within 25% four times in five, though small ones can be far off."}, "notes": ["The gradients are for atoms at rest. Vzz is the tensor's principal value of largest size. A coupling is the size of eQVzz/h, for the isotope's tabulated quadrupole moment Q (Stone, IAEA, INDC(NDS)-0833, 2021).", "The remaining notes are on the crystal's structure and ground state.", "r²SCAN+rVV10 puts Cu's and Ag's filled d levels too high, so such a compound's gap is typically 0.8 to 1.5 eV too narrow, and can close."], "structure": {"cell": {"a": 5.958, "b": 10.303, "c": 4.925}, "sites": [["Cs", "4c", 0, 0.317, 0.25], ["Cu", "4a", 0, 0, 0], ["O", "4c", 0, 0.8709, 0.25]], "relaxed_in": "r²SCAN+rVV10", "starting_structure": "a measured one from the Crystallography Open Database"}, "values": {"sites": {"Cs": {"Vzz_1e21_V_per_m2": -11.8, "asymmetry": 0.04, "isotope": "133Cs", "quadrupole_coupling_size_MHz": 0.982, "highest_NQR_line_MHz": 0.21}, "Cu": {"Vzz_1e21_V_per_m2": -9.19, "asymmetry": 0.12, "Vzz_axis": "towards a neighbouring O", "isotope": "63Cu", "quadrupole_coupling_size_MHz": 48.9, "highest_NQR_line_MHz": 24.5}, "O": {"Vzz_1e21_V_per_m2": -6.38, "asymmetry": 0.26, "isotope": "17O", "quadrupole_coupling_size_MHz": 3.95, "highest_NQR_line_MHz": 1.17}}}, "ground_state": {"method": "r²SCAN+rVV10", "program": "dft", "energy_above_hull_meV_per_atom": 0, "magnetic_order": "none"}, "notes_on_the_results": {"notes": ["Among the atoms of Cu, Vzz lies along 2 different directions.", "By Löwdin's projections, Cu's d orbitals hold 9.59 electrons, and dxy + dx²−y² − (dxz + dyz)/2 − dz² is +0.32, with z along the axis of Vzz. These counts move charge from anions to cations, so they compare only between sites with like neighbours, and to about 0.03 electron. A positive imbalance makes Vzz more positive, but uneven p orbitals, which aren't counted, often outweigh it."]}, "run_times": {"this_property": ["r²SCAN+rVV10 single point with electric field gradients (6 atoms, 256 k-points): 13 s on 4 vCPUs (AMD EPYC).", "r²SCAN+rVV10 single point (6 atoms, 256 k-points): 12 s on 4 vCPUs (AMD EPYC).", "Together these used 1.7 vCPU-minutes."]}}